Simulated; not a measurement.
{"title": "Selective deposition: Ru(tmm)(CO)₃ [tricarbonyl(trimethylenemethane)ruthenium] on a layer of the inhibitor SiMe₃(NMe₂) [(dimethylamino)trimethylsilane] on Si(100)-(2×1), with one OH and one H on each dimer, and every OH on the same side of the row", "layer": {"each_molecule_binds_by": "SiMe₃(NMe₂) + H* → SiC₃H₉* + C₂H₇N", "molecules_in_the_full_cell": 4, "molecules_per_nm2": 3.4, "note": "The layer is taken as given here, whether or not it would form and last at a process's temperature."}, "notation": "A star marks what is bound to the surface, and an inhibitor's group is written as its formula in square brackets.", "series": [{"series": "Selective deposition: Ru(tmm)(CO)₃ [tricarbonyl(trimethylenemethane)ruthenium] on a layer of SiMe₃(NMe₂) [(dimethylamino)trimethylsilane] on each surface", "what_changes": "the surface"}, {"series": "Selective deposition: each precursor on a layer of SiMe₃(NMe₂) [(dimethylamino)trimethylsilane] on Si(100)-(2×1), with one OH and one H on each dimer, and every OH on the same side of the row", "what_changes": "the precursor"}, {"series": "Selective deposition: Ru(tmm)(CO)₃ [tricarbonyl(trimethylenemethane)ruthenium] on a layer of each inhibitor on Si(100)-(2×1), with one OH and one H on each dimer, and every OH on the same side of the row", "what_changes": "the inhibitor"}], "method": {"slab": "The slab was cut from the bulk crystal, with 7 atomic layers and an H-capped back. The lowest 2 layers and their H are held. The best arrangements from annealing with the learned potential PET-MAD-S were at most 0.01 eV lower in DFT. Learned potentials proposed the layer's packing. For this record DFT relaxed all but the 32 held atoms of the slab's 132 (Si₆₀C₁₂H₅₆O₄), in a periodic cell of 10.87 by 10.87 Å at 90° (1.18 nm²) that is 32.5 Å high. Those atoms and that height are the full layer's.", "dft": "Plane-wave PAW DFT, with a cutoff of 540 eV (around which the plane waves fade out), a 2×2 mesh of k-points shifted from Γ by 0.5 and 0.5 of a step, Gaussian smearing of 0.01 eV and a dipole correction. Each gas is one molecule in a box, at the same cutoff. Structures were converged on r²SCAN+rVV10's own forces, to 0.05 eV/Å, or at worst 0.1, unless a doubt says otherwise, by our optimiser, in which a learned potential only chooses the next point. Each energy is then a single point with a search for lower electronic states, magnetic ones included. The values in HSE06-D3(BJ), optB88-vdW and rev-vdW-DF2 are such single points on r²SCAN+rVV10's structures, and not those methods' own minima or saddles.", "search": "The structures were proposed by the potential PET-MAD (PET-MAD-S 1.6, learned from r²SCAN without spin), with D3(BJ) added. For binding, the whole precursor was dropped on the layer from up to 32 starts, and the lowest were briefly annealed with the layer. A reaction's own start counts as bound too, unless the potential's way in to it has a hump that would hinder it. A lower start behind such a hump is noted, or listed as a reaction if it binds by over 1.8 eV. Each search's energies count from the lowest, in DFT, of a few forms of the layer alone, among them any lower one that it had itself made. These reactions were searched, unless a note says otherwise: the sort that is fastest on the clean face and up to two others, at the roomiest places that the layer leaves, and the likeliest of a few sorts of attack on the inhibitor. For each, the precursor was lowered into the layer from up to 32 starts, held with its bonds half made, and annealed. The lowest structures were climbed to saddles, or scanned along those bonds. Where the top was low, the precursor was also drawn back out by stages, to look for a higher point on its way in. DFT then converged the best path's top and its products, but didn't follow the path between them. A saddle has a negative curvature in DFT along the reacting bonds, and may have soft unstable motions besides. Where none was reached, the top is a structure that springs held, without the springs' energy, which can lie above or below the true saddle. Where the way in has a top too, the values are for the one whose free energy at 500 K is estimated to be higher, and each rate takes whichever is higher by its own method and temperature. A second learned potential also annealed some of the best structures, and its structure is used where DFT found that clearly lower. A lower pose or path, or another reaction altogether, may exist.", "states": "All of these are r²SCAN+rVV10's, unless a key names another method. An atom's number is its place in the cell, and a bonded neighbour is any atom within about 1.3 times the sum of the covalent radii, which at a saddle can be a mere contact. Energies count from the surface before the step, with any arriving gas far away. Bader's charges are left out where their basins were doubtful, and on a slab with covalent bonds between like atoms, where their signs can mislead. Löwdin's are on another scale, and are too positive by the electrons that their orbitals miss, as their mean shows. Atoms' moments are Hirshfeld's. A slab's gap and edges are those of the whole thin slab at its k-points, surface states and underside included, so they aren't the material's own. Those points omit Γ, so they can overstate even the slab's gap, and serve only to compare states. The dipole is the whole cell's, and is positive where its positive end is on top. The room above a site is the mean distance to the inhibitors' nearest heavy atom from points 1.5, 3 and 4.5 Å above it, each counted up to 6 Å. Positions are those of the precursor and the atoms that hold it, with the vacuum along +z.", "rates": "Rates are by transition-state theory, from each named method's energies on r²SCAN+rVV10's structures, with a value for each temperature. The spread is the range of the methods' logarithms. rev-vdW-DF2 and optB88-vdW are close kin, so their agreement shows little. Gases are ideal, with their translation, rigid rotation, symmetry number and spin. Vibrations from the clean face are r²SCAN+rVV10's harmonic ones for the same sort of state without the inhibitor, so they leave out any entropy that crowding takes. Estimated vibrations come from a rule of ours, which turns a gas's rigid motions into soft vibrations and is fitted to calculated ones, so their prefactors are only typical ones. On 919 calculated states, most of them outside that fit, it misses the free energy's thermal part by 12% on average (about 13-fold in a rate at 280 °C), and by far more with bulky ligands, so it's shifted to match a like calculated state where there is one. For a bulky precursor that is bonded or reacting on an insulator's layer, that shift instead comes from fits of ours to how tightly its structure is held, made on about 4,000 calculated states. With each face left out in turn, they miss those states' thermal part by 5% on average (about threefold in a rate at 250 °C). They're less sure in the most crowded states, and at a top that is no saddle. Every site is taken to cover 0.2 nm², to match the calculated one, to ignore its neighbours and to trap each molecule that strikes it while it's empty. Desorption follows from that by detailed balance. “At once” marks a constant over kT/h, about 10¹³ s⁻¹, where this theory fails and no spread is given. A reaction's rate is how fast an unreacted site is converted for good, if that were its only reaction. A product can fall back until its by-product leaves, or until a further step uses it up, which is assumed to take a second. Only the time that a site spends unreacted is counted, so a rate can exceed that step's. The rate includes the wait for a molecule, so it can't exceed the collisions, and methods that all reach that limit may still differ on the barrier. Tunnelling, other conformers and a weakly bound molecule's free gliding are left out, so the spread isn't the whole error. These are single steps on an ideal face, and not rates of growth."}, "known_errors": ["This method's transition states missed our check against measurements: r²SCAN+rVV10 put 18 of 19, mostly of small molecules on silicon and metals, lower against the gas than experiments do, and was off by 0.38 eV on average (76% of their mean size, or 3.7 decades in a rate at 250 °C), and rev-vdW-DF2 by 0.30 eV (59%). A second check judged r²SCAN+rVV10's mean errors by pass marks that we fixed beforehand. Its measurements are mostly of small molecules, and its desorptions mostly of weakly bound ones, near 200 K. The 55 free-energy barriers to desorption from metals were 22% off, mostly too high, which passes, but is no better than guessing one value for all (rev-vdW-DF2 was 30% off, mostly too low, and misses). Without Au and Ag r²SCAN+rVV10's error is 32%, which would miss. The 31 on bare oxides and graphite were 18% off, which passes (rev-vdW-DF2 was 29% off, and misses). The 20 prefactors of desorption were 1.5 decades off, mostly too high, which only just passes, but is no better than guessing one value for all. The 16 free-energy barriers to a first reaction on metals were 26% off, mostly too low, which misses (rev-vdW-DF2 was 26% off, mostly too low, and misses). The 14 free-energy barriers to a layer's decomposition on metals were 51% off, mostly too high, which misses, and is no better than guessing one value for all (rev-vdW-DF2 was 50% off, and misses). The worst was four times too high, in a perfect layer that left its fragments no free site, and 3 more layers gave no value. The 10 chances that a precursor reacts at a collision were 4.2 decades off, too high in 8, which misses, and is no better than guessing one value for all (rev-vdW-DF2 was 4.0 decades off, too high in 8, and misses). About half of those references are our estimates from the dose that saturates a face, whereas the calculation is for its best site. The 12 chances that H₂ or CH₄ reacts at a collision with a metal were 1.6 decades off, too high in 12, which passes (rev-vdW-DF2 was 1.0 decades off, too high in 10, and passes). The 43 full layers' densities were 27% off, which misses. On metals the outcome was right for 42 of 43 molecules that react on heating, and 18 of 27 that leave whole, which misses. Another 5 of its slowest cases hadn't ended. No rate was checked for a precursor of Mo, Ru or Hf, on a native oxide, or for any precursor on a layer.", "The layer is one packing in a small periodic cell, on an ideal slab, and a missing molecule repeats in every cell. A real layer has a range of gaps, and boundaries and dirt, and can spread aside to make room. A co-reactant can also change it, as by hydrolysing a silane's remaining ligands. So these numbers don't say whether a real film grows. No barrier in a layer has been checked against a measurement.", "Forty cases on layers were searched again, from another seed and with twice the effort. In r²SCAN+rVV10, 76 bound states moved by 0.06 eV on average (5% of the binding), and three were lower by 0.2 to 0.9 eV. 126 reactions' tops moved by 0.15 eV (13% of their mean distance from the gas's level): 12 were lower by 0.2 to 1.3 eV, and 14 higher by 0.2 to 1.0. So the fastest rate at 250 °C moved over a hundredfold on 17 of 75 faces. Both searches share their potentials and their rules for sites, and can miss the same path.", "Outside the rates, energies are electronic ones, extrapolated to no smearing, with no zero-point, thermal or entropy terms and no spin–orbit coupling. They hold for this slab and coverage, and the slab's size wasn't varied for this case.", "These are calculated steps on ideal slabs, and no forecast of whether or where a film grows, even where the methods agree. A rule that we built on such steps called 22 of 50 published cases of selective deposition rightly (44%), where always saying “no selectivity” gets 25."], "on_the_full_layer": {"the_layer_alone": {"room_above_the_roomiest_site_Å": 2.8, "loewdin_charges_e": {"mean of all atoms": 0.03}, "gap_eV": {"r²SCAN+rVV10": 1.53, "HSE06-D3(BJ)": 1.97}, "band_edges_from_the_vacuum_eV": {"r²SCAN+rVV10": {"highest_filled": -4.52, "lowest_empty": -2.99}, "HSE06-D3(BJ)": {"highest_filled": -4.79, "lowest_empty": -2.82}}, "dipole_e_Å": 0.45}, "binding": {"value": {"quantity": "adsorption energy of the whole precursor, which is negative where it binds", "eV": {"r²SCAN+rVV10": -0.4, "HSE06-D3(BJ)": -0.42, "optB88-vdW": -0.55, "rev-vdW-DF2": -0.34}, "agreement": "The slab's 4 methods with dispersion agree on the sign, and span 0.21 eV, or 53% of r²SCAN+rVV10's value."}, "held_by": "no bond or hydrogen bond, going by distances", "shortest_distances_Å": {"its O to an inhibitor's H": 2.54}, "height_of_its_Ru_above_the_undisturbed_layer's_highest_heavy_atom_Å": 3.0}, "reactions": [{"sort": "addition of the face's Si–H to its tmm ligand and its Ru", "equation": "Si–H* + Ru(tmm)(CO)₃ → Si–Ru(CO)₃(tmm·H)*"}, {"sort": "loss of its CO to the gas", "equation": "Ru(tmm)(CO)₃ → Ru(tmm)(CO)₂* + CO"}], "not_searched": ["The layer leaves no site for addition of the face's O–H to its tmm ligand and its Ru.", "No attack on the inhibitor was searched, since none of the usual sorts suits it and this precursor."], "rates": {"celsius": [150, 250, 350], "gas_pressure_Pa": 10, "log10_collisions_with_a_site_per_second": [4.2, 4.2, 4.1], "the_whole_molecule": {"vibrations": "estimated", "entropy_of_adsorption_J_per_mol_K_at_250_C_and_1_bar": -184, "desorption": {"log10_rate_constant_per_second": {"r²SCAN+rVV10": ["at once", "at once", "at once"], "rev-vdW-DF2": ["at once", "at once", "at once"], "optB88-vdW": [12.4, "at once", "at once"], "HSE06-D3(BJ)": ["at once", "at once", "at once"]}}, "log10_share_of_sites_taken_if_it_did_not_react": {"r²SCAN+rVV10": [-9.9, -10.7, -11.1], "rev-vdW-DF2": [-10.6, -11.2, -11.6], "optB88-vdW": [-8.2, -9.2, -9.9], "HSE06-D3(BJ)": [-9.7, -10.5, -10.9], "spread": [2.4, 2.0, 1.7]}}, "reactions": [{"equation": "Si–H* + Ru(tmm)(CO)₃ → Si–Ru(CO)₃(tmm·H)*"}, {"equation": "Ru(tmm)(CO)₃ → Ru(tmm)(CO)₂* + CO"}]}}, "on_the_layer_with_one_molecule_missing": {"the_layer_alone": {"room_above_the_roomiest_site_Å": 3.8, "loewdin_charges_e": {"mean of all atoms": 0.04}, "gap_eV": {"r²SCAN+rVV10": 1.52, "HSE06-D3(BJ)": 1.97}, "band_edges_from_the_vacuum_eV": {"r²SCAN+rVV10": {"highest_filled": -4.58, "lowest_empty": -3.05}, "HSE06-D3(BJ)": {"highest_filled": -4.86, "lowest_empty": -2.89}}, "dipole_e_Å": 0.41}, "binding": {"value": {"quantity": "adsorption energy of the whole precursor, which is negative where it binds", "eV": {"r²SCAN+rVV10": -0.75, "HSE06-D3(BJ)": -0.79, "optB88-vdW": -0.97, "rev-vdW-DF2": -0.7}, "agreement": "The slab's 4 methods with dispersion agree on the sign, and span 0.27 eV, or 36% of r²SCAN+rVV10's value."}, "held_by": "no bond or hydrogen bond, going by distances", "shortest_distances_Å": {"its H to the face's O": 2.41}, "height_of_its_Ru_above_the_undisturbed_layer's_highest_heavy_atom_Å": 1.2}, "reactions": [{"sort": "addition of the face's O–H to its tmm ligand and its Ru", "equation": "O–H* + Ru(tmm)(CO)₃ → O–Ru(CO)₃(tmm·H)*"}, {"sort": "addition of the face's Si–H to its tmm ligand and its Ru", "equation": "Si–H* + Ru(tmm)(CO)₃ → Si–Ru(CO)₃(tmm·H)*"}, {"sort": "loss of its CO to the gas", "equation": "Ru(tmm)(CO)₃ → Ru(tmm)(CO)₂* + CO"}], "not_searched": ["No attack on the inhibitor was searched, since none of the usual sorts suits it and this precursor."], "rates": {"celsius": [150, 250, 350], "gas_pressure_Pa": 10, "log10_collisions_with_a_site_per_second": [4.2, 4.2, 4.1], "the_whole_molecule": {"vibrations": "estimated", "entropy_of_adsorption_J_per_mol_K_at_250_C_and_1_bar": -184, "desorption": {"log10_prefactor_per_second_at_250_C": 17.6, "arrhenius_activation_energy_eV_at_250_C": {"r²SCAN+rVV10": 0.64, "rev-vdW-DF2": 0.58, "optB88-vdW": 0.86, "HSE06-D3(BJ)": 0.67}, "log10_rate_constant_per_second": {"r²SCAN+rVV10": [9.9, 11.4, 12.4], "rev-vdW-DF2": [10.6, 11.9, 12.8], "optB88-vdW": [7.3, 9.3, 10.6], "HSE06-D3(BJ)": [9.5, 11.1, 12.1], "spread": [3.3, 2.6, 2.2]}}, "log10_share_of_sites_taken_if_it_did_not_react": {"r²SCAN+rVV10": [-5.7, -7.2, -8.2], "rev-vdW-DF2": [-6.4, -7.8, -8.7], "optB88-vdW": [-3.1, -5.1, -6.5], "HSE06-D3(BJ)": [-5.3, -6.9, -8.0], "spread": [3.3, 2.7, 2.2]}}, "reactions": [{"equation": "O–H* + Ru(tmm)(CO)₃ → O–Ru(CO)₃(tmm·H)*"}, {"equation": "Si–H* + Ru(tmm)(CO)₃ → Si–Ru(CO)₃(tmm·H)*"}, {"equation": "Ru(tmm)(CO)₃ → Ru(tmm)(CO)₂* + CO"}]}}, "run_times": ["annealing of the layer with the learned potential PET-MAD and D3(BJ), 2 runs (120 to 132 atoms): 307 to 478 s each on 16 vCPUs (AMD EPYC, Intel Xeon).", "search for the precursor's poses on the layer with the learned potential PET-MAD and D3(BJ), 2 runs (137 to 149 atoms): 565 to 987 s each on 16 vCPUs (AMD EPYC, Intel Xeon).", "search for the precursor's reaction in the layer with the learned potential PET-MAD and D3(BJ), 5 runs (137 to 149 atoms): 1,705 to 2,815 s each on 16 vCPUs (AMD EPYC, Intel Xeon).", "r²SCAN+rVV10 relaxation of a molecule in the DFT code, with the learned potential PET-MAD choosing the steps, 2 runs (2 to 17 atoms): 14 to 42 s each on 8 vCPUs (AMD EPYC).", "r²SCAN+rVV10 single point of a molecule in the DFT code, with a search for lower electronic states, 2 runs (2 to 17 atoms): 18 to 45 s each on 8 vCPUs (AMD EPYC).", "r²SCAN+rVV10 relaxation, with the learned potential PET-MAD choosing the steps, 16 runs (120 to 149 atoms): 25 to 316 s each on 16 vCPUs (AMD EPYC, Intel Xeon).", "anneals by molecular dynamics, and relaxations with a learned potential, and not DFT, 7 runs (137 to 149 atoms): 97 to 180 s each on one shared H100.", "r²SCAN+rVV10 single point, with a search for lower electronic states, 16 runs (120 to 149 atoms): 92 to 2,314 s each on 16 vCPUs (AMD EPYC, Intel Xeon).", "r²SCAN+rVV10 held relaxation, with the learned potential PET-MAD choosing the steps, 2 runs (149 atoms): 141 to 602 s each on 16 vCPUs (AMD EPYC, Intel Xeon).", "rev-vdW-DF2 single point, with a search for lower electronic states, 4 runs (120 to 137 atoms): 64 to 202 s each on 16 vCPUs (AMD EPYC, Intel Xeon).", "optB88-vdW single point, with a search for lower electronic states, 4 runs (120 to 137 atoms): 71 to 303 s each on 16 vCPUs (AMD EPYC, Intel Xeon).", "HSE06-D3(BJ) single point, with a search for lower electronic states, 4 runs (120 to 137 atoms): 461 to 2,507 s each on 16 vCPUs (AMD EPYC, Intel Xeon).", "rev-vdW-DF2 single point of a molecule in the DFT code, with a search for lower electronic states, 2 runs (2 to 17 atoms): 12 to 36 s each on 8 vCPUs (AMD EPYC).", "optB88-vdW single point of a molecule in the DFT code, with a search for lower electronic states, 2 runs (2 to 17 atoms): 10 to 38 s each on 8 vCPUs (AMD EPYC).", "HSE06-D3(BJ) single point of a molecule in the DFT code, with a search for lower electronic states (17 atoms): 16 s on one H200.", "rev-vdW-DF2 single points on 3 structures in the DFT code, with a search for lower electronic states (149 atoms): 2,017 s on 16 vCPUs (Intel Xeon).", "optB88-vdW single points on 3 structures in the DFT code, with a search for lower electronic states (149 atoms): 1,165 s on 16 vCPUs (Intel Xeon).", "HSE06-D3(BJ) single points on 3 structures in the DFT code, with a search for lower electronic states (149 atoms): 3,178 s on 16 vCPUs (Intel Xeon).", "r²SCAN+rVV10 search for a saddle in the DFT code, with the learned potential PET-MAD choosing the steps, 4 runs (137 atoms): 387 to 3,214 s each on 16 vCPUs (AMD EPYC, Intel Xeon).", "HSE06-D3(BJ) single point of a molecule in the DFT code, with a search for lower electronic states (2 atoms): 11 s on 8 vCPUs (AMD EPYC).", "rev-vdW-DF2 single points on 8 structures in the DFT code, with a search for lower electronic states (137 atoms): 993 s on 16 vCPUs (AMD EPYC).", "optB88-vdW single points on 8 structures in the DFT code, with a search for lower electronic states (137 atoms): 623 s on 16 vCPUs (AMD EPYC).", "HSE06-D3(BJ) single points on 8 structures in the DFT code, with a search for lower electronic states (137 atoms): 10,772 s on 16 vCPUs (Intel Xeon).", "ωB97M-V single point, with a search for lower electronic states (137 atoms): 3,891 s on 16 vCPUs (Intel Xeon)."]}